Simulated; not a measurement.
{"formula": "K3SbS4", "space_group": "Cmc2_1", "property": "the electronic and static permittivities, Born charges and optical vibrations at Γ", "method": {"name": "the dielectric response, starting from the crystal as relaxed in PBEsol", "program": "our DFT code", "run_in": "PBEsol", "as_run": ["Our DFT code calculated the response to a field and the vibrations at Γ by perturbation theory in PBEsol, for the relaxed crystal."], "by_quantity": ["birefringence: PBEsol, of the electrons alone, at long wavelengths; in size", "refractive index: PBEsol, of the electrons alone, at long wavelengths"], "in_general": "Perturbation theory gives the electronic permittivity and, except in most magnets, the Born charges. Where it can't take the ground state's functional, another stands in. Harmonic vibrations give the ions' part. Against measurements, r²SCAN's electronic permittivity was typically 5% off (HSE06's 2%), at worst 31% high or 66% low, and the top frequency 3%. Across 120 crystals, r²SCAN's static permittivity was typically 4% off below 20, and 21% above. Our DFT code gives the electrons' response and force constants. A repeat uses VASP. Our own scripts take slopes where runs give only forces or Berry phases, impose symmetry and sum rules, find the modes, and apply Gonze and Lee's formulas."}, "notes": ["Our DFT code calculated the response to a field and the vibrations at Γ by perturbation theory in PBEsol, for the relaxed crystal."], "caution": "Some of these results are doubtful; see the notes after them.", "values": {"electronic_permittivity": 4.04, "static_permittivity": 8.0, "refractive_index": 2.009, "birefringence": 0.027, "lowest_optical_vibration_at_Γ_in_cm⁻¹": 19, "highest_vibration_at_Γ_without_the_longitudinal_shift_in_cm⁻¹": 369, "highest_vibration_at_Γ_with_the_longitudinal_shift_in_cm⁻¹": 378}, "structure": {"cell": {"a": 10.586, "b": 11.266, "c": 7.648}, "sites": [["K", "4a", 0, 0.2011, 0], ["K", "8b", 0.2227, 0.4678, 0.0091], ["Sb", "4a", 0, 0.2566, 0.5013], ["S", "4a", 0, 0.0713, 0.3572], ["S", "4a", 0, 0.4112, 0.2932], ["S", "8b", 0.1813, 0.2721, 0.6777]], "relaxed_in": "PBEsol", "starting_structure": "a measured one from the Crystallography Open Database"}, "notes_on_the_results": {"notes": ["Electronic permittivity ε∞, with the ions held: 4.09 along a, 3.98 along b and 4.04 along c, with a mean of 4.04. Well below the gap and above the vibrations, the mean gives a refractive index of 2.009, and the birefringence is 0.027.", "Born charges in e, as means over directions: K1 +1.20 (principal values +1.07, +1.12 and +1.41), K2 +1.19 (principal values +1.05, +1.10 and +1.43), Sb +2.84, S1 −1.67 (principal values −2.26, −1.44 and −1.32), S2 −1.63 (principal values −2.22, −1.34 and −1.33), S3 −1.56 (principal values −2.07, −1.36 and −1.26). For a shift and a field along c they are +1.41, +1.10, +2.85, −1.43, −1.89 and −1.57.", "Static permittivity, with the ions free and the cell held: 8.79 along a, 7.41 along b and 7.78 along c, with a mean of 8.00. Of the 3.96 that the ions add to the mean, 0.78 comes from the vibration at 60 cm⁻¹ (kinetic energy 82% K and 12% Sb), 0.49 from that at 184 cm⁻¹ (73% S and 18% K) and 0.45 from that at 185 cm⁻¹ (75% S and 17% K). The lowest vibration that adds 0.1 or more is at 46 cm⁻¹ (46% K, 28% S and 26% Sb), and adds 0.13. The polar vibrations' mean frequency, weighted by what each adds and taken over inverse squares, is 87 cm⁻¹.", "Optical vibrations at Γ, without the longitudinal shift, run from 19 to 369 cm⁻¹, and number 45. The lowest one's kinetic energy is 72% K and 22% S, and the highest one's 72% S and 27% Sb. With the field that a long polar wave brings, the highest frequency in any direction is 378 cm⁻¹.", "The lowest frequency is too near zero to tell whether the crystal would distort, since for such a vibration a real one under 20 cm⁻¹ can't be told from an imaginary one."], "on_the_method": {"caveats": ["The lowest frequency is too near zero to tell whether the crystal would distort, since for such a vibration a real one under 20 cm⁻¹ can't be told from an imaginary one."]}}, "run_times": {"this_calculation": ["Our DFT code, PBEsol DFPT Γ-point phonons, permittivity and Born charges with their ground state (16 atoms, 32 k-points, 32-point k-mesh for the density and further k-points of its own for the field's response): 52 s on 16 vCPUs (Intel Xeon)."]}}